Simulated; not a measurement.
{"property": "migration barrier of a dopant or an impurity", "host": "SnO2", "host_structure": "rutile", "guest": "F", "defect": "interstitial F", "charge": -1, "unpaired_electrons": 0, "choice_of_charge": "A rough first look in r²SCAN tried the charges +1 and −1. This one was taken as the lowest of those over part of the gap. It needn't be the stable one at a given Fermi level.", "definition": "The highest point of the lowest path that was found on which the guest can travel without end in at least one direction, counted from the defect's lowest form (a form is a relaxed local minimum), at a fixed charge and spin. As for diffusion in equilibrium, the path needn't pass through that form, though a guest that starts there has to get out of it first. The guest may take a host atom's site while that atom stays beside it (within 3.3 Å for the lowest form, unless the path has a lower one, and about 4.7 Å on the way, or 0.3 Å more in the larger cell). It leaves out the energy to form the defect, and any trapping at others.", "method": "Plane-wave PAW DFT in our DFT code, on the host's r²SCAN lattice, with the supercell fixed and all atoms free. Forms were relaxed from many starts and joined by climbing-image elastic bands, in r²SCAN at 420 eV, in 72 sites with one mean-value k-point. The search then went on from its low forms and hops in 270 sites with one mean-value k-point. In all it took 46 relaxations and 32 bands in r²SCAN. r²SCAN's barrier is from single points on the deciding structures, at 520 eV with 2×2×2 k-points. HSE06's adds to each of those the change from r²SCAN to HSE06 in the 72-site cell, where both relaxed the forms and the bands. HSE06 had no search of its own. The barrier has no spin polarisation. Single points at 420 eV, with the searches' k-points, then tested the lowest form and the highest saddle against r²SCAN's triplet and, if that lay under 2.5 eV above, against a start with opposite spins. Warnings about magnetism can come from those. A charged cell has a uniform background, and no correction, which would nearly cancel in a barrier. There is no zero-point, thermal, spin–orbit or added dispersion term.", "known_errors": "Against measured barriers of interstitials, r²SCAN missed 13 in covalent semiconductors, mostly silicon, by 0.11 eV on average (at worst 0.75 too low); 5 of H, Li and He in TiO₂, SnO₂ and In₂O₃ by 0.42 eV on average (at worst 1.15 too low); and 10 loosely measured ones, most in nitrides, by 0.43 eV on average (at worst 1.15 too low). HSE06 did about as well. None was of a halogen or in HfO₂, ZrO₂ or Al₂O₃, and a measured barrier can include trapping or be along a harder direction. The search can miss a lower form or path. A second one, with other random starts and twice the effort, moved 3 of 97 barriers by over 0.1 eV. VASP, on the same structures, came within 0.02 eV of 18 r²SCAN barriers of closed-shell defects in hosts with a gap, on average, and 0.11 at worst.", "migration_barrier_eV": {"r2SCAN": 0.09, "HSE06": 0.07}, "r2SCAN_barrier_is_for_travel": "along [0 0 1]", "directions": {"about": "These are r²SCAN's as relaxed, and those by extent count from form A. Directions and planes are in the conventional cell, and stand for their equivalents, which together may span more dimensions than one path does. All but the lowest had a lighter search, and so are upper bounds.", "r2SCAN_barriers_by_extent_of_travel_eV": {"along [0 0 1]": 0.09, "in all three dimensions": 1.45}}, "path": {"about": "Structures and energies here are r²SCAN's as relaxed, before the final single points, and energies count from form A. A letter stands for all of a form's copies by symmetry, and a hop may be taken either way. Up to five of the lowest forms are listed, with those on the path. Other atoms than those named may lie well off their sites.", "forms": {"A": {"r2SCAN_energy_eV": 0.0, "is": "F between the sites. Nearest to the guest are 2 Sn at 2.27 to 2.28 Å, 4 O at 2.28 to 2.38 Å, 2 Sn at 2.58 to 2.62 Å and 1 O at 2.78 Å."}}, "hops": [{"hop": 1, "between": ["A", "A"], "largest_moves": "F by 1.5 Å", "r2SCAN_energies_along_it_eV": [0.0, 0.08, 0.09, 0.08, 0.0], "is_the_highest": true}], "a_sequence_of_hops_that_repeats": [1], "at_the_highest_saddle": "Nearest to the guest are 2 Sn at 2.17 to 2.32 Å and 6 O at 2.28 to 2.50 Å."}, "r2SCAN_as_relaxed_by_sites_in_the_supercell_eV": {"72": 0.08, "270": 0.09, "72, for the larger cell's form and saddle": 0.08}, "structures": {"about": "The cells are the host's r²SCAN ones. The atoms are those within 4.5 Å of the guest, in Å from it, as r²SCAN relaxed them. The saddle needn't lie beside the lowest form.", "space_group": "P4_2/mnm (136)", "conventional_cell_ang": [[4.76, 0.0, 0.0], [0.0, 4.76, 0.0], [0.0, 0.0, 3.2]], "supercell_ang": [[14.28, 0.0, 0.0], [0.0, 14.28, 0.0], [0.0, 0.0, 16.002]], "lowest_form": ["F 0.00 0.00 0.00", "Sn 0.10 2.13 0.78", "Sn -2.16 -0.13 -0.71", "O -1.74 1.12 0.95", "O 1.38 1.64 -0.86", "O -1.05 -1.91 -0.83", "O 1.81 -1.29 0.86", "Sn 2.46 -0.13 -0.76", "Sn 0.12 -2.50 0.80", "O -1.27 0.76 -2.36", "O 1.01 1.24 2.41", "O -0.78 -1.55 2.40", "O 1.52 -1.04 -2.35", "Sn 0.17 2.25 -2.39", "O -0.80 3.12 -0.79", "Sn -2.30 -0.12 2.45", "O -3.16 -1.08 0.84", "Sn 0.10 -2.56 -2.38", "Sn 2.52 -0.18 2.43", "O 3.43 0.76 0.85", "O 1.05 -3.46 -0.79", "O -3.74 1.27 -0.79", "O -0.74 3.18 2.42", "O -3.18 -1.03 -2.35", "O 1.54 3.69 0.85", "O 3.47 0.72 -2.39", "O -1.31 -4.02 0.85", "O 1.07 1.32 -3.99", "O -1.36 0.79 4.05", "O 3.97 -1.59 -0.79", "O 1.01 -3.47 2.42", "O -0.81 -1.63 -3.98", "O 1.59 -1.09 4.04"], "highest_saddle": ["F 0.00 0.00 0.00", "Sn 2.17 0.07 0.00", "O -1.35 -1.83 0.00", "O 1.20 1.95 0.00", "Sn -2.32 0.03 0.00", "O 1.49 -0.99 1.67", "O 1.48 -0.99 -1.67", "O -1.57 1.06 1.63", "O -1.57 1.06 -1.64", "Sn -0.09 -2.34 1.58", "Sn -0.09 -2.34 -1.59", "Sn -0.03 2.46 1.58", "Sn -0.03 2.46 -1.59", "O 0.87 -3.24 0.00", "O -1.00 3.36 0.00", "O -0.99 -1.39 3.19", "O -0.99 -1.39 -3.19", "O 0.87 1.51 3.19", "O 0.87 1.51 -3.19", "O 3.23 0.95 1.60", "O 3.23 0.95 -1.60", "O -3.37 -0.84 1.60", "O -3.37 -0.83 -1.61", "Sn 2.33 0.05 3.20", "Sn 2.33 0.05 -3.21", "O 3.75 -1.37 0.00", "Sn -2.45 0.07 3.20", "Sn -2.45 0.07 -3.21", "O -3.87 1.49 0.00", "O -1.48 -3.87 1.64", "O -1.48 -3.87 -1.65"]}, "warnings_in_any_run_including_those_set_aside": {"cutoff_below_recommended": "The cutoff of 420 eV is below the recommended 500 eV.", "lost_moment": "An atom or the cell lost its initial magnetic moment."}, "run_times": ["a first look at one charge, with several r²SCAN relaxations side by side, in our DFT code (73 atoms): 178 s on 16 vCPUs (AMD EPYC).", "a stretch of the search, which is many r²SCAN relaxations and elastic bands, in our DFT code, 2 runs (73 to 271 atoms): 1,717 to 2,924 s each on 16 vCPUs (AMD EPYC).", "r²SCAN single point, in our DFT code, 2 runs (73 atoms): 15 s each on 16 vCPUs (AMD EPYC).", "r²SCAN single point, at the higher cutoff and on the finer mesh, in our DFT code, 2 runs (271 atoms): 363 to 364 s each on 16 vCPUs (AMD EPYC).", "relaxations in r²SCAN and then in HSE06, in our DFT code (73 atoms): 57 s on 16 vCPUs (AMD EPYC).", "elastic bands in r²SCAN and then in HSE06, with their ends' relaxations, in our DFT code (73 atoms): 264 s on 16 vCPUs (AMD EPYC).", "HSE06 single point, in our DFT code (73 atoms): 41 s on 16 vCPUs (AMD EPYC).", "r²SCAN single points that test a closed shell against spin-polarised states, in our DFT code, 3 runs (73 to 271 atoms): 43 to 720 s each on 16 vCPUs (AMD EPYC)."]}